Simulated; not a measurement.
{"formula": "CaSiN2", "space_group": "Pbca", "property": "point defect", "of": {"defect": "interstitial N"}, "method": {"name": "r²SCAN supercell at one k-point, searched from several starting structures in PBEsol, relaxed in VASP, given its energies by single points in our DFT code, corrected for its size, and set against HSE06's band edges", "program": "VASP 6.6.1 for the supercells' structures, with our DFT code for their energies, our DFT code for the band edges and the permittivity, and pydefect 0.10.1 for the correction", "known_error": "This sort of defect wasn't checked systematically, but donors' levels deeper than 0.1 eV were 0.4 eV from measured ones on average, and anion vacancies' 0.6 eV; formation energies were 0.5 eV off for Schottky and Frenkel pairs, nearly all in halides, and a like calculation of neutral oxygen vacancies was 0.8 eV off. All those tests but the oxygen vacancies' had VASP's energies for the supercells, and not our DFT code's. The cells weren't relaxed again in our DFT code, which would usually change the energies only slightly. A capture's relaxation and emission peak are more sensitive to that."}, "notes": ["Charges from +3 to −3 were calculated, in a supercell of 128 atoms whose images lie 10.2 Å apart. There, at one mean-value k-point, away from Γ, VASP relaxed 25 defect structures with PBEsol, and then, with r²SCAN, the best at each charge that the defect held. A relaxation stops, often at its first step in the second functional, once it is predicted to gain under 4 meV more in the first or 8 meV in the second, and that gain is counted. One that runs out of steps may have up to 50 meV left. The size correction (after Kumagai and Oba) uses a static permittivity of 10.9 to 17.4 by axis.", "The remaining notes are on the crystal's structure and ground state.", "A real form can lie above another if it is made at high pressure or temperature. DFT can also misrank two forms, as r²SCAN puts rutile above anatase, and hcp Co above bcc.", "The gap in r²SCAN is typically 20 to 30% too narrow, by our tests."], "caution": "Some of these results are doubtful; see the notes after them.", "values": {"host_band_gap_eV": 4.75, "stable_charges": [3, 1, 0, -1, -3], "further_charges_may_be_stable": true, "transition_levels": [{"charges": "+3/+1", "above_valence_band_eV": 0.54, "below_conduction_band_eV": 4.21}, {"charges": "+1/0", "above_valence_band_eV": 1.1, "below_conduction_band_eV": 3.65}, {"charges": "0/-1", "above_valence_band_eV": 1.95, "below_conduction_band_eV": 2.79}, {"charges": "-1/-3", "above_valence_band_eV": 3.58, "below_conduction_band_eV": 1.17}], "formation_energy_with_fermi_level_at_valence_band_top_eV": {"+3": 1.1, "+2": 1.7, "+1": 2.17, "0": null, "-1": 5.22, "-2": 9.42, "-3": 12.38}, "formation_energy_with_fermi_level_in_mid_gap_eV": 2.85, "growth_for_these_energies": {"favours_the_defect": "most", "chemical_potentials_from_elements_at_0_K_eV": {"N": -1.03}, "in_equilibrium_with": ["N₂ gas at 1000 K and 1 bar"]}, "opposite_growth": {"chemical_potentials_from_elements_at_0_K_eV": {"N": -2.26}, "in_equilibrium_with": ["solid CaSi from the Materials Project"], "adds_to_formation_energy_eV": 1.23}, "unpaired_electrons": {"+3": 0, "+1": 2, "0": null, "-1": 0, "-3": 0}}, "structure": {"cell": {"a": 5.121, "b": 10.196, "c": 14.788}, "sites": [["Ca", "8c", 0.1521, 0.2257, 0.1875], ["Ca", "8c", 0.241, 0.509, 0.5651], ["Si", "8c", 0.1837, 0.23, 0.4373], ["Si", "8c", 0.2272, 0.5163, 0.812], ["N", "8c", 0.0949, 0.5232, 0.2156], ["N", "8c", 0.1486, 0.7231, 0.0354], ["N", "8c", 0.1953, 0.5732, 0.4091], ["N", "8c", 0.2234, 0.1799, 0.8382]], "relaxed_in": "r²SCAN", "starting_structure": "a measured one from the Crystallography Open Database"}, "ground_state": {"method": "r²SCAN", "program": "our DFT code", "energy_above_hull_meV_per_atom": 14, "magnetic_order": "none"}, "notes_on_the_results": {"notes": ["Aligned by the mean electrostatic potential, HSE06's valence-band top lies 0.59 eV below r²SCAN's, and its conduction-band bottom 0.15 eV above r²SCAN's, whose gap is 4.01 eV with the supercell's settings. Unless it is said below, a deep level stays put while those edges move, so its depth changes by that edge's shift.", "The formation energies and levels are from single points in our DFT code with r²SCAN, at the same k-point, on the structures that VASP relaxed: the perfect cell's and the defect's at charges of +3, +2, +1, 0, −1, −2 and −3, and also as the trapped hole distorts it. The elements' energies are our DFT code's too, as the chemical potentials are. The structures, the spins, the orbitals that decide which states count and the relaxation that follows a capture are VASP's. So are r²SCAN's own gap and band edges above, and the energy by which the perfect crystal traps a carrier, which therefore compares only roughly with the energies here.", "The level (+3/+1) takes more than one electron at once, but there the charge +2 lies 0.06 eV higher, so near that a negative U isn't shown. The level (−1/−3) takes more than one electron at once (negative U), and there the charge −2 lies 0.62 eV higher.", "At a charge of −3, it has 2 Si at 1.80 to 1.86 Å and 3 Ca at 2.20 to 2.39 Å, and one N atom has moved 1.0 Å away from it. At a charge of −1, it has 1 N at 1.51 Å and 1 Si at 1.70 Å. At a charge of 0, with one unpaired electron and 83% of the atoms' spin on two N, it has 1 N at 1.38 Å. At a charge of +1, with two unpaired electrons and 78% of the atoms' spin on two N, it has 1 N at 1.31 Å. At a charge of +3, it has 1 N at 1.14 Å, and one Si atom has moved 1.1 Å away from it.", "From its element at 0 K, whatever else that would form, it costs 1.03 eV less.", "The search stops at a charge of +3, though the defect has more electrons to lose. So a level may be missing, and the formation energy too high where the Fermi level is low.", "N₂ is taken as no richer than at 1000 K and 1 bar, and all else is at 0 K. With the Fermi level near enough to the conduction-band bottom its energy is below zero, so it would form until it had pushed the Fermi level back.", "The level (+3/+1) lies inside r²SCAN's own valence band, and would leave the gap if it moved with that edge to HSE06's. Each charge's spin was chosen at a k-point that splits degenerate levels, and in PBEsol unless another came close there, so a higher one may be the true one. Only its likeliest places were calculated, so a lower one may have been missed. Only the nearest neighbours are listed, so longer bonds may be left out. HSE06 often makes so wide a gap too narrow, by a few tenths of an eV or, in the widest, by over 2 eV, so levels may lie further from one edge or both than is given, and one just inside the true gap may be missed. The edges' error also passes into the formation energies of charged states, and of those with a shallow or localised carrier.", "At some charges this defect may be lower with a carrier that traps itself beside it, since such a trap wasn't sought at every charge. So the values that this is likeliest to change aren't given, and the others are for the structures that were found.", "The remaining notes are on the crystal's structure and ground state.", "The crystal lies 14 meV per atom above another structure of this formula, one from our own calculations in space group P2_12_12_1."]}, "run_times": {"this_property": ["Our DFT code, r²SCAN single point (64 atoms, 16 k-points): 15 s on 16 vCPUs (AMD EPYC).", "Our DFT code, r²SCAN single point, 9 runs (1 k-point): from 1.9 min (129 atoms, charged cell) to 18 min (129 atoms, spin-polarised, charged cell) on 4 vCPUs (Intel Xeon), summing to 38 min.", "Our DFT code, HSE06 single point with band energies (64 atoms, 8 k-points, bands at 1 k-point): 3.4 min on 32 vCPUs (AMD EPYC).", "Our DFT code, r²SCAN single point with band energies (64 atoms, 30 k-points, bands at 4 k-points): 25 s on 16 vCPUs (AMD EPYC).", "Our DFT code, r²SCAN single point with band energies (64 atoms, 30 k-points, bands at 12 k-points): 3.4 min on 4 vCPUs (Intel Xeon).", "Our DFT code, r²SCAN DFPT Γ-point phonons, permittivity and Born charges with their ground state (64 atoms, 16 k-points, further k-points of its own for the field's response): 5.7 min on 16 vCPUs (AMD EPYC).", "pydefect, finite-size charge corrections, 39 runs: 2 to 16 s each on 4 vCPUs (AMD EPYC), summing to 2.6 min.", "Its runs, timed or not, include those on the perfect crystal, and any on an element, but not those behind its hull of competing phases."]}}